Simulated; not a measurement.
{"formula": "CsGd2Ag3Se5", "space_group": "Cmcm", "property": "magnetic ordering temperature, exchange couplings and magnons", "method": {"name": "r²SCAN+rVV10 fit to collinear orders' energies, with a classical Monte Carlo", "program": "The DFT code and UppASD 6.0.2", "known_error": "Our tests had too few crystals with such spins to give its error."}, "notes": ["These values belong to the calculated collinear order, which may well not be the real one, and another order would have others.", "The couplings are from the energies of collinear orders, with the relaxed crystal held. 13 runs were made, in cells of up to 44 atoms. The k-meshes have 8 to 20 points.", "The model leaves out anisotropy, which can hold a collinear order against a small gain.", "The Curie–Weiss temperature is much rougher than an ordering temperature, and can have the wrong sign where couplings compete.", "A coupling's neighbours are the number of such pairs that an atom of its first site has, on average.", "With the same couplings, quantum spins S would have mean-field and Curie–Weiss temperatures (S + 1)/S times as large as these classical ones.", "The model leaves out the spins' dipolar energy, which matters where they order at a few kelvin.", "The remaining notes are on the crystal's structure and ground state.", "The gap in r²SCAN+rVV10 is typically 20 to 30% too narrow, by our tests.", "r²SCAN+rVV10 can choose the wrong magnetic order, or give one to a crystal that really has none."], "caution": "Some of these results are doubtful; see the notes after them.", "values": {"neel_temperature_K": null, "mean_field_temperature_K": null, "curie_weiss_temperature_K": -13, "model_keeps_the_order": false, "magnon_bandwidth_meV": null, "mean_spins_with_what_they_induce_μB": {"Gd": 7.0}, "chief_couplings": [{"pair": "Gd–Gd", "distance_Å": 4.29, "neighbours": 2, "spins": "opposed", "J_meV": -0.59}, {"pair": "Gd–Gd", "distance_Å": 4.34, "neighbours": 2, "spins": "half opposed", "J_meV": -0.86}, {"pair": "Gd–Gd", "distance_Å": 5.42, "neighbours": 1, "spins": "opposed", "J_meV": -0.43}, {"pair": "Gd–Gd", "distance_Å": 6.81, "neighbours": 1, "spins": "opposed", "J_meV": 0.03}, {"pair": "Gd–Gd", "distance_Å": 6.92, "neighbours": 2, "spins": "parallel", "J_meV": -0.06}, {"pair": "Gd–Gd", "distance_Å": 7.99, "neighbours": 4, "spins": "half opposed", "J_meV": -0.02}, {"pair": "Gd–Gd", "distance_Å": 8.05, "neighbours": 2, "spins": "parallel", "J_meV": 0.01}]}, "structure": {"cell": {"a": 4.292, "b": 15.385, "c": 17.515}, "sites": [["Cs", "4c", 0, 0.0611, 0.25], ["Ag", "4c", 0, 0.3437, 0.25], ["Ag", "8f", 0, 0.4174, 0.5396], ["Gd", "8f", 0, 0.1929, 0.5952], ["Se", "4c", 0, 0.7468, 0.25], ["Se", "8f", 0, 0.1797, 0.07], ["Se", "8f", 0, 0.4326, 0.1171]], "relaxed_in": "r²SCAN+rVV10", "starting_structure": "a measured one from the Crystallography Open Database"}, "ground_state": {"method": "r²SCAN+rVV10", "program": "dft", "energy_above_hull_meV_per_atom": 0, "magnetic_order": "antiferromagnetic"}, "notes_on_the_results": {"notes": ["They are fitted to E = −Σ J e·e over pairs of unit vectors, so a positive J favours parallel spins. There are 7 couplings, out to 8.0 Å, which take in those of longer bonds. The fit has no separate term for one bond within that reach, at 7.46 Å, so its coupling is either missing or taken in by others. The model lacks a coupling between spins two steps apart along a row of neighbours, at 8.6 Å, which no order in a merely doubled cell can show. The fit misses the energies by 0.01 meV per spin, where those energies span 2.5 meV per spin.", "All of one atom's couplings add up to: Gd +1.49 meV. In such a sum each counts as positive where it favours this order. In the model, parallel spins lie 2.5 meV per spin above this order, with the structure held.", "Cooled in UppASD, the model ends in a spiral or canted state, 0.20 meV per spin below this order. That gain is 21.3% of the cooled state's energy. In that state the Gd–Gd pairs at 4.34 Å that are parallel in this order have a mean cosine of −0.43, and the Gd–Gd pairs at 4.34 Å that are opposed in this order have a mean cosine of −0.44.", "In a classical Monte Carlo (UppASD) the cooled state orders at 2.7 K, against 7.3 K in mean field. Since that state isn't the collinear order that was calculated, neither of its temperatures is given as a value."]}, "run_times": {"this_property": ["r²SCAN+rVV10 single point, 13 runs (spin-polarised): from 15 s (22 atoms, 20 k-points) to 42 s (44 atoms, 12 k-points) on 16 vCPUs (AMD EPYC), summing to 6.0 min.", "UppASD, classical Heisenberg Monte Carlo temperature scan with the model's ground state (8 spins and 56 couplings per cell, supercells of some thousands of spins): 28 s on 16 vCPUs (AMD EPYC).", "Together these used 1.7 vCPU-hours."]}}